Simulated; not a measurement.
{"step": "cyclo[C(CHCH2)CCHCHCH]* → cyclo[C(CH)CCHCHCH]* + CH2*", "face": "IrSi(011)", "about": "Part of a network of reactions for the thermal atomic layer deposition of IrSi on itself. The slab was cut from the crystal at rev-vdW-DF2's lattice (a = 5.556, b = 3.295, c = 6.265 Å), and is 7.4 Å thick, with its lowest 50% of atoms held and Si outermost. In rev-vdW-DF2 it had the lowest surface energy, by only 1 to 3%, of 38 endings of 9 low-index faces that aren't polar, each in its smallest cell, at chemical potentials midway between those of the film's equilibria with its two neighbouring solids. In rev-vdW-DF2's tests of this slab with Cl, CO and an adatom, a finer k-mesh than the energies' moved an energy of adsorption by up to 0.03 eV (1.6%), and more held layers by 0.07 eV (4.1%), where the percentages are of those energies' mean size.", "method": "Plane-wave PAW DFT in our DFT code. rev-vdW-DF2 made the structures and vibrations, from starts that learned potentials proposed, and r²SCAN+rVV10, optB88-vdW and RPBE are single points on those structures. optB88-vdW is close kin to rev-vdW-DF2, so their agreement shows little, and RPBE has no dispersion, so it binds large fragments too weakly. A star marks what is adsorbed. Each fragment is alone in its cell on a clean face, where a film that grows is crowded and rough. Energies are electronic, with no zero-point energy unless they say so. The slab is Ir48Si48, with its lowest 48 atoms held, in a cell of 1.57 nm² by 25 Å, with a dipole correction. Its k-mesh is 2×2 shifted for structures and 2×2 shifted for energies, which are extrapolated from a Gaussian smearing of 0.2 eV. Each energy had a search for lower electronic states. rev-vdW-DF2's also tested for a magnet, and the other methods have spin only where it found one. Wavenumbers are with the slab held still, so by the reduced mass the stretch of a bond to one of its atoms is too low, by up to about half where that atom is much the lighter. Reactants and products are each at their lowest found, and apart, from runs that aren't among those timed here. Atoms count as bonded within 1.22 times the sum of their covalent radii plus 0.1 Å, and hollows of different stacking aren't told apart.", "search": "The learned potential PET-MAD began 18 scans and 40 guesses with the bonds half made, and refined the lowest, which it also tried at 24 other places. Another learned potential climbed from 32 copies of the lowest tops. DFT tried 1 of the lowest paths, and a lower one may exist. Moves between sites and conformers are taken to be faster than the step. One calculator jumped between all these structures, which is the likely cause of any warning on its trajectory's energy.", "known_errors": ["Against 15 barriers of small molecules on Ru, Rh, Ir and NiAl, derived from measurements (three are those of functionals that match molecular beams, one of them RPBE), the mean absolute error was 0.41 eV (46% of the mean size) in rev-vdW-DF2, 0.50 (55%) in r²SCAN+rVV10, 0.35 (39%) in optB88-vdW and 0.16 (18%) in RPBE. On average rev-vdW-DF2 put the 7 from the gas 0.56 eV (77%) too low, the 5 splittings on the surface 0.29 eV (31%) too low and the 3 recombinations 0.28 eV (22%) too high. In rev-vdW-DF2, 29 differences between them of over 0.2 eV (0.87 on average) were 58% off, and 86% had the right sign. So rev-vdW-DF2 missed our pass mark (0.2 eV and 25%, with differences under 50% off and 85% right in sign). RPBE met it. Trends between faces are barely tested. No measured case had a halogen, a precursor or a large ligand, or was on Mo or a silicide.", "A random 162 steps were searched again on PET-MAD alone, about three times as hard and from another seed. In rev-vdW-DF2 its top was over 0.1 eV lower (about 14% of a typical barrier) in 24, and that much higher in 11. Only 10 of the lower ones were converged saddles that lead to the products, and those were at most 0.5 eV lower.", "As a test of the program alone, VASP made r²SCAN+rVV10 single points on the same structures for 1099 steps of smaller fragments without spin. Its barriers differed from our DFT code's by a mean 0.004 eV (0.6% of their mean size), and by at most 0.03."], "outcome": "The top is a saddle that was converged on DFT's forces, with a negative curvature along its mode. DFT relaxations from its two sides gave the structures before and after it. Those could stop at 0.05 eV/Å, so either may be a shelf and no true minimum.", "top_above_the_reactants_eV": {"rev-vdW-DF2": 1.42, "r²SCAN+rVV10": 1.5, "optB88-vdW": 1.35, "RPBE": 1.21, "range": "0.29 eV, 21% of their mean size (0.15 eV without RPBE)"}, "reaction_energy_eV": {"rev-vdW-DF2": 0.47, "r²SCAN+rVV10": 0.31, "optB88-vdW": 0.5, "RPBE": 0.22, "range": "0.28 eV, 75% of their mean size (0.19 eV without RPBE)", "signs": "agree"}, "rates": {"about": "By transition-state theory, at kT/h over the highest in free energy of the top and the two sides, with no tunnelling, diffusion or count of equivalent paths. Where two fragments meet, a constant is per site, and is to be multiplied by both coverages. The adsorbate's atoms vibrate harmonically on a rigid slab, with imaginary modes and those under 50 cm⁻¹ raised to that, which understates the entropy of what is loosely bound.", "°C": [200, 300, 400], "forward": {"rev-vdW-DF2_zero_point_change_to_the_top_eV": -0.09, "rev-vdW-DF2_prefactor_over_the_top_at_300_°C_per_s": "2.9e+13", "log10_rate_constant_per_s": {"rev-vdW-DF2": [-0.8, 1.8, 3.6], "r²SCAN+rVV10": [-1.7, 1.0, 2.9], "optB88-vdW": [-0.1, 2.4, 4.1], "RPBE": [1.3, 3.5, 5.1], "range": [3.0, 2.5, 2.2], "range_without_RPBE": [1.6, 1.4, 1.2]}}, "backward": {"rev-vdW-DF2_zero_point_change_to_the_top_eV": -0.03, "rev-vdW-DF2_prefactor_over_the_top_at_300_°C_per_s": "7.0e+12", "log10_rate_constant_per_s": {"rev-vdW-DF2": [3.0, 4.7, 6.0], "r²SCAN+rVV10": [0.4, 2.6, 4.1], "optB88-vdW": [4.1, 5.6, 6.7], "RPBE": [2.5, 4.3, 5.6], "range": [3.7, 3.0, 2.6], "range_without_RPBE": [3.7, 3.0, 2.6]}}}, "in_rev-vdW-DF2": {"apart": {"cyclo[C(CHCH2)CCHCHCH]*": "C to 1 Ir (×2); C to 1 Si; C to 1 Ir and 1 Si", "CH2*": "C to 1 Ir and 1 Si", "cyclo[C(CH)CCHCHCH]*": "C to 1 Ir and 1 Si (×2)"}, "along_the_path": {"before": {"eV_against_the_top_on_the_structures_mesh": -1.0, "parting_C1–C4_Å": 1.53, "bonded": "C to 1 Ir; C to 1 Si; C to 1 Ir and 1 Si"}, "top": {"eV_against_the_top_on_the_structures_mesh": 0.0, "parting_C1–C4_Å": 2.19, "bonded": "C to 2 Ir; C to 1 Si; C to 1 Ir and 1 Si"}, "after": {"eV_against_the_top_on_the_structures_mesh": -0.4, "parting_C1–C4_Å": 3.09, "bonded": "C to 2 Ir; C to 1 Si; C to 1 Ir and 1 Si"}}, "at_the_top": {"bonds_to_the_slab_Å": {"C1–Ir(s)": [2.09, 2.33], "C4–Si(s)": [1.86], "C7–Si(s)": [1.89], "C7–Ir(s)": [2.21]}, "own_bonds_Å": {"C4–C6": 1.41, "C6–C7": 1.49, "C7–C8": 1.45, "C8–C10": 1.39, "C6–C12": 1.41, "C10–C12": 1.42}, "bader_charge_e": -1.53, "bader_charges_e": {"C1": -0.31, "C4": -0.66, "C6": -0.01, "C7": -0.74, "C8": -0.04, "C10": -0.03, "C12": -0.03}, "work_function_eV": {"clean": 4.95, "with_it": 4.56}, "d_band_centre_of_the_bonded_atoms_when_clean_eV": -2.12, "largest_move_of_a_slab_atom_Å": 0.22, "wavenumbers_cm-1": "447i 75 115 166 210 250 273 322 387 499 559 635 655 710 727 757 794 818 836 859 894 906 962 1031 1083 1093 1133 1255 1267 1322 1370 1388 1472 2914 3044 3063 3106 3116 3130", "structure_Å": "C1 0.00 0.00 0.96; H2 -0.90 -0.55 1.30; H3 0.36 0.74 1.68; C4 0.89 -1.77 1.89; H5 0.20 -2.00 2.70; C6 2.22 -1.44 2.25; C7 3.32 -1.20 1.28; C8 4.54 -1.33 2.06; H9 5.54 -1.16 1.66; C10 4.21 -1.53 3.39; H11 4.92 -1.61 4.21; C12 2.80 -1.58 3.53; H13 2.25 -1.77 4.44; Ir(s) 0.94 -0.12 -0.90; Ir(s) -1.58 0.93 -0.48; Si(s) 0.73 -2.43 0.16; Ir(s) 3.01 -2.16 -0.69; Si(s) 3.22 0.23 0.04"}}, "run_times": ["a search for a fragment's poses with the learned potential PET-MAD (109 atoms): 1,047 s on 16 vCPUs (Intel Xeon).", "a search for a step's saddles with the learned potential PET-MAD (109 atoms): 503 s on 16 vCPUs (AMD EPYC).", "rev-vdW-DF2 search for a saddle and its ends in our DFT code, with the learned potential PET-MAD choosing the steps (109 atoms): 2,979 s on 16 vCPUs (Intel Xeon).", "rev-vdW-DF2 relaxation of a slab in our DFT code (96 atoms): 55 s on 16 vCPUs (AMD EPYC).", "rev-vdW-DF2 single point on a slab in our DFT code, with a search for lower electronic states, 3 runs (96 to 109 atoms): 29 to 305 s each on 16 vCPUs (AMD EPYC).", "r²SCAN+rVV10 single point on a slab in our DFT code, with a search for lower electronic states, 2 runs (96 to 109 atoms): 116 to 260 s each on 16 vCPUs (AMD EPYC, Intel Xeon).", "optB88-vdW single point on a slab in our DFT code, with a search for lower electronic states, 2 runs (96 to 109 atoms): 31 to 50 s each on 16 vCPUs (AMD EPYC).", "RPBE single point on a slab in our DFT code, with a search for lower electronic states, 2 runs (96 to 109 atoms): 21 to 42 s each on 16 vCPUs (AMD EPYC, Intel Xeon).", "searches for saddles and their ends with a learned potential, and not DFT (109 atoms): 34 s on one shared H100.", "rev-vdW-DF2 force constants of an adsorbate by finite differences in our DFT code, 3 runs (109 atoms): 466 to 1,074 s each on 16 vCPUs (AMD EPYC, Intel Xeon)."]}